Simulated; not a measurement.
{"case": "Te in place of Si at the interface of Ti₅Si₃(0001) on Si(111)", "method": "The results below are calculated by density functional theory, and not measured. Each follows the name of its functional. The learned potential PET-MAD relaxed 251 starting structures. From its lowest, undistorted sites and displacements of the best, r²SCAN in our DFT code (PAW, 500 eV, Gaussian smearing of 0.1 eV) relaxed 28 to 0.02 eV/Å on a shifted 3×3 k-mesh, and gave the listed sites' values on 6×6. The slab has a dipole correction. Its two ends are held, at the distance that PET-MAD's relaxation or else the clean cell gave, unless r²SCAN's stress across it was over 0.3 GPa and so reset that. HSE06, also in our DFT code, ran on the whole cell at r²SCAN's structures. Its value is its difference from r²SCAN on 4×4, added to r²SCAN's. Taking that on 3×3 instead moves the energies and shifts that are given by up to 0.02 eV. For 4 of HSE06's sites our DFT code warned that a state with a gap or unpaired electrons might lie lower, which wasn't pursued. Band edges are the bulk crystal's in the same functional, placed in the cell by the potential at its atoms. For the lower density, only each region's lowest site, and any undistorted rival of a distorted one, were relaxed again by r²SCAN in a wider cell, with spin where they had it and values on 3×3. The meshes leave a change of under about 0.03 eV between the densities unresolved. A site has spin only where a moment is given. Nothing has spin–orbit coupling.", "check_against_measurements": "This method failed its check against measurements: r²SCAN missed 14 segregation and partition energies at silicides and germanides by 0.46 eV (root mean square), against 0.28 eV for guessing zero, though nearly all of those rest on one study each and about half weren't at equilibrium. Its shifts at the lowest site missed 22 measured changes in the effective barrier, mostly at unknown densities of dopant, by 0.26 eV, against 0.29 eV for guessing no change, and had the right sign for only 11 of the 15 that were 0.1 eV or more. No measurement tested the segregation energy from the semiconductor's interior, which site is lowest, the barriers themselves, or any value in HSE06 or at the lower density.", "numerical_checks": "In 24 cases at contacts, r²SCAN single points in VASP came within 0.08 eV of our DFT code's for one segregation energy each and any shift, and a finer k-mesh moved those by up to 0.04 eV. A longer search found no lower site for that energy but for a form of Se in Si that only a dense sheet can take. A slab thinner by a fifth moved four dopants' energies at one contact by up to 0.07 eV from the semiconductor's interior and 0.13 eV from the metal's.", "limits": "This is one ordered interface at 0 K, with one dopant atom in each cell. It has no steps, dislocations, vacancies, clusters or second phases, which can dominate a real sample, and nothing tests whether so much of the dopant would dissolve.", "interface": "Calculated figures here are r²SCAN's, unless another method is named. Ti₅Si₃ (Mn₅Si₃ type, space group P6_3/mcm, with a = 7.45 and c = 5.11 Å before straining) is laid with its (0001) face on Si(111), and its [1 −1 0 0] direction along the semiconductor's [1 1 −2]. The semiconductor has r²SCAN's own lattice, and the contact is strained to fit it, by +3.4% both along that direction and across it. That leaves it under a mean tension of 7.8 GPa, which a relaxed film lacks. That stress lowers a dopant's energy inside the contact by about 0.24 eV for each 5 Å³ that it adds, and does the opposite for one that shrinks the crystal. This orientation was picked because it fits a small cell, and needn't be the one in which a real film grows. The Si ends in a plane of 3 Si (a whole one has 4). The next plane has 3 Ti and 3 Si, and the one over it 2 Ti and 1 Si. At the interface, 1 Si lies off the contact's own sites, and is counted with it. The bonds from the semiconductor to the contact, up to 1.2 times the sum of the covalent radii, are 12 Si–Ti of 2.56 to 3.01 Å and 3 Si–Si of 2.37 to 2.53 Å. The slab has 29 Å of the semiconductor under 16 Å of the contact. The contact's far face is held on the strained crystal's sites, and is bare. The clean slab is calculated without spin, though r²SCAN would give the contact moments of up to 0.5 μB an atom. Hydrogen closes every bond of the semiconductor's far face. The learned potential PET-MAD searched over where each crystal ends and how the two lie, with single atoms of Ti and Si added or removed, and r²SCAN relaxed 10 of its lowest structures. The lowest of those was taken. Short anneals with that potential then found no lower arrangement of the same atoms. The search may have missed a lower structure, and kept only abrupt ones, so any mixing or further reaction of the two crystals is left out. The structure wasn't compared with a measured one.", "definitions": "The segregation energy is that of the cell with Te on the lowest site found at the interface, less that with it on the lowest found in one side's interior, both in place of Si. It is negative where the dopant prefers the interface, which reaches from about 4.2 Å under the boundary to 4.1 Å over it. The boundary is the height at which Si, below, meets Ti₅Si₃. The energies in sites count from that lowest site at the interface. Every cell is neutral and has one dopant, so in an interior too the dopants form a sheet. Its carriers can pass to the other side, 1 to 2 nm away, so that reference isn't a bulk crystal's at a set Fermi level. The shift is the doped cell's barrier for electrons less the clean cell's, from the electrostatic potential at the deep atoms of each side, so that it includes any band bending in the first 1 to 2 nm. The barrier for holes changes by as much the other way. A barrier lies between the Fermi level and a band edge of bulk Si, and is negative where the Fermi level is in that band. Te was also tried in place of Ti or as an interstitial, with DFT only where the potential put that near the lowest. Sites that replace different atoms are compared at the chemical potentials that the crystals Si and Ti₅Si₃ set.", "warnings": ["In r²SCAN the fit leaves Ti₅Si₃ under a mean tension of 7.8 GPa, which can move a misfitting dopant's energy there by tenths of an eV from a relaxed film's.", "Some of these results are doubtful; see the notes after them."], "dopant_density_in_1e14_per_cm2": 1.95, "segregation_energy_eV": {"from the interior of Si": {"r2SCAN": -2.16, "HSE06": -2.39}, "from the interior of Ti₅Si₃": {"r2SCAN": -0.7, "HSE06": -0.82}}, "electron_barrier_shift_eV": {"r2SCAN": null, "HSE06": null}, "lowest_site_at_the_interface": {"relaxed_in": "r2SCAN", "place": "the first atomic layer of Si", "sort": "in place of Si", "height_over_the_boundary_A": -1.3, "neighbours": "2 Ti at 2.72 to 2.83 Å and 2 Si at 2.80 to 2.81 Å", "replaces_atom": 79, "an_atom_beside_it_bonds_to_one_beside_its_copy_in_the_next_cell": true, "largest_move_of_another_atom_A": 0.7}, "partition_energy_eV": {"inside Ti₅Si₃ less inside Si": {"r2SCAN": -1.47, "HSE06": -1.57}}, "barriers_eV": {"r2SCAN": {"clean": {"for electrons": 0.5, "for holes": 0.28}}, "HSE06": {"clean": {"for electrons": 0.67, "for holes": 0.49}}}, "at_a_lower_density_in_r2SCAN": {"dopant_density_in_1e14_per_cm2": 0.65, "segregation_energy_eV": {"from the interior of Si": -2.04, "from the interior of Ti₅Si₃": -0.49}, "electron_barrier_shift_eV": -0.08, "neighbours_at_the_interface": "3 Si at 2.54 to 2.77 Å and 1 Ti at 2.87 Å"}, "sites": [{"relaxed_in": "r2SCAN", "place": "the interior of Si", "sort": "in place of Si", "height_over_the_boundary_A": -14.0, "neighbours": "4 Si at 2.61 to 2.75 Å", "replaces_atom": 54, "counts_as_the_interface": false, "energy_eV": {"r2SCAN": 2.16, "HSE06": 2.39}, "raises_the_upper_ends_levels_against_the_lowers_by_eV": {"r2SCAN": 0.56}}, {"relaxed_in": "r2SCAN", "place": "the sixth atomic layer of Si", "sort": "in place of Si", "height_over_the_boundary_A": -7.7, "neighbours": "4 Si at 2.62 to 2.74 Å", "replaces_atom": 58, "counts_as_the_interface": false, "energy_eV": {"r2SCAN": 1.95}, "raises_the_upper_ends_levels_against_the_lowers_by_eV": {"r2SCAN": 0.51}}, {"relaxed_in": "r2SCAN", "place": "the third atomic layer of Si", "sort": "in place of Si", "height_over_the_boundary_A": -3.8, "neighbours": "4 Si at 2.59 to 3.11 Å", "replaces_atom": 74, "counts_as_the_interface": true, "energy_eV": {"r2SCAN": 0.89, "HSE06": 1.06}, "electron_barrier_shift_eV": {"r2SCAN": -0.47, "HSE06": -0.61}}, {"relaxed_in": "r2SCAN", "place": "the second atomic layer of Si", "sort": "in place of Si", "height_over_the_boundary_A": -1.7, "neighbours": "3 Si at 2.54 to 2.75 Å and 1 Ti at 2.86 Å", "replaces_atom": 82, "counts_as_the_interface": true, "energy_eV": {"r2SCAN": 0.2}, "electron_barrier_shift_eV": {"r2SCAN": -0.27}}, {"relaxed_in": "r2SCAN", "place": "the second atomic layer of Si", "sort": "in place of Si", "height_over_the_boundary_A": -1.5, "neighbours": "2 Si at 2.63 to 2.73 Å and 2 Ti at 2.79 to 2.89 Å", "replaces_atom": 76, "counts_as_the_interface": true, "energy_eV": {"r2SCAN": 0.42}, "electron_barrier_shift_eV": {"r2SCAN": -0.31}}, {"relaxed_in": "r2SCAN", "place": "the first atomic layer of Si", "sort": "in place of Si", "height_over_the_boundary_A": -1.3, "neighbours": "2 Ti at 2.72 to 2.83 Å and 2 Si at 2.80 to 2.81 Å", "replaces_atom": 79, "an_atom_beside_it_bonds_to_one_beside_its_copy_in_the_next_cell": true, "largest_move_of_another_atom_A": 0.7, "counts_as_the_interface": true, "energy_eV": {"r2SCAN": 0.0, "HSE06": 0.0}, "electron_barrier_shift_eV": {"r2SCAN": null, "HSE06": null}}, {"relaxed_in": "r2SCAN", "place": "the first atomic layer of Si", "sort": "in place of Si", "height_over_the_boundary_A": -0.6, "neighbours": "2 Si at 2.76 to 2.87 Å and 3 Ti at 2.77 to 3.02 Å", "replaces_atom": 72, "an_atom_beside_it_bonds_to_one_beside_its_copy_in_the_next_cell": true, "largest_move_of_another_atom_A": 0.8, "counts_as_the_interface": true, "energy_eV": {"r2SCAN": 0.4}, "electron_barrier_shift_eV": {"r2SCAN": null}}, {"relaxed_in": "r2SCAN", "place": "the interior of Ti₅Si₃", "sort": "as an interstitial", "height_over_the_boundary_A": 7.2, "neighbours": "6 Ti at 2.57 to 2.59 Å", "counts_as_the_interface": false, "energy_eV": {"r2SCAN": 0.21}}, {"relaxed_in": "r2SCAN", "place": "the interior of Ti₅Si₃", "sort": "in place of Si", "height_over_the_boundary_A": 8.5, "neighbours": "9 Ti at 2.74 to 2.90 Å", "replaces_atom": 112, "counts_as_the_interface": false, "energy_eV": {"r2SCAN": 0.7, "HSE06": 0.82}}, {"relaxed_in": "r2SCAN", "place": "the interior of Ti₅Si₃", "sort": "as an interstitial", "height_over_the_boundary_A": 9.8, "neighbours": "6 Ti at 2.57 to 2.58 Å", "counts_as_the_interface": false, "energy_eV": {"r2SCAN": 0.34}}], "change_in_an_electrons_potential_energy": {"about": "In r²SCAN, with the dopant on that lowest site: the median over the other atoms in slices of 4 Å, against the deep atoms of Si.", "height_over_the_boundary_A": [-29, -26, -22, -18, -14, -10, -6, -2, 2, 6, 10, 14, 16], "eV": [0.0, 0.0, 0.0, 0.0, 0.0, -0.01, -0.02, -0.02, -0.06, -0.07, -0.06, -0.07, -0.06]}, "why_null": ["For r²SCAN's shift, HSE06's shift and a shift in sites: a site's form may exist only in a dense sheet, and no wider cell bore it out."], "structures": {"about": "Cartesian positions in Å, both relaxed in r²SCAN. The doped one has the lowest site at the interface, and began from PET-MAD's relaxed structure. Atoms count from 1.", "cell": [[7.6993, 0.0, 0.0], [-3.8496, 6.6678, 0.0], [0.0, 0.0, 60.2608]], "boundary_z": 37.68, "held_atoms": [1, 2, 8, 9, 15, 16, 22, 23, 29, 30, 31, 32, 131, 132, 133, 134, 135, 136, 137, 138], "clean": ["Si -1.913 3.333 7.995", "Si 0.012 4.444 8.754", "Si 0.012 4.442 11.109", "Si 1.936 5.553 11.896", "Si 1.936 5.551 14.253", "Si -3.838 6.663 15.038", "Si -3.838 6.661 17.394", "Si -3.838 6.667 7.996", "Si 1.937 1.110 8.755", "Si 1.937 1.108 11.110", "Si 3.861 2.219 11.897", "Si 3.862 2.217 14.255", "Si -1.913 3.329 15.040", "Si -1.913 3.328 17.397", "Si 1.937 3.333 7.995", "Si 3.862 4.444 8.755", "Si 3.862 4.442 11.110", "Si -1.913 5.553 11.896", "Si -1.913 5.551 14.253", "Si 0.011 6.662 15.040", "Si 0.011 6.661 17.398", "Si 0.012 6.667 7.995", "Si 5.786 1.110 8.755", "Si 5.787 1.108 11.110", "Si 0.012 2.219 11.896", "Si 0.012 2.218 14.253", "Si 1.936 3.329 15.040", "Si 1.936 3.328 17.397", "H -1.914 3.333 6.500", "H -3.838 6.666 6.501", "H 1.938 3.333 6.500", "H 3.862 0.000 6.500", "Si 1.935 1.105 18.182", "Si 1.934 1.103 20.539", "Si 3.861 2.214 21.319", "Si 3.861 2.211 23.674", "Si -1.919 3.324 24.467", "Si -1.922 3.321 26.823", "Si 0.011 4.428 27.583", "Si 0.011 4.418 29.929", "Si 1.910 5.543 30.739", "Si 0.011 4.438 18.187", "Si 0.011 4.437 20.546", "Si 1.938 5.550 21.328", "Si 1.939 5.548 23.686", "Si -3.839 6.658 24.489", "Si -3.838 6.657 26.855", "Si 1.947 1.107 27.620", "Si 1.957 1.110 29.981", "Si 3.867 2.212 30.849", "Si 5.787 1.104 18.181", "Si 5.787 1.103 20.538", "Si 0.010 2.213 21.331", "Si 0.010 2.210 23.690", "Si 1.939 3.323 24.463", "Si 1.942 3.321 26.817", "Si 3.857 4.427 27.634", "Si 3.855 4.422 30.001", "Si -1.897 5.542 30.714", "Si 3.861 4.439 18.181", "Si 3.861 4.437 20.538", "Si -1.916 5.549 21.328", "Si -1.918 5.548 23.686", "Si 0.010 6.658 24.463", "Si 0.010 6.656 26.818", "Si 5.773 1.104 27.618", "Si 5.765 1.103 29.977", "Si 0.007 2.201 30.727", "Si 1.878 5.535 33.091", "Si 3.869 6.615 33.716", "Si 3.847 6.447 36.024", "Si 1.733 1.111 37.039", "Si 3.878 2.238 33.247", "Si -1.846 3.363 33.961", "Si -1.551 3.440 36.352", "Si -0.151 6.390 36.385", "Si -1.858 5.531 33.056", "Si 3.844 -0.011 33.999", "Si 5.790 1.057 36.648", "Si 0.009 2.220 33.074", "Si 1.893 3.337 33.921", "Si 1.706 3.359 36.288", "Si 3.929 4.154 36.874", "Ti 1.299 1.754 39.672", "Ti 5.017 3.960 39.640", "Ti 0.149 4.449 38.188", "Ti 6.133 1.225 41.178", "Ti -0.668 6.205 41.246", "Ti 2.320 4.495 41.277", "Si -1.083 2.188 38.733", "Si -1.732 6.134 38.918", "Si 2.591 3.771 38.798", "Si -0.259 3.547 41.033", "Si -3.319 6.216 41.064", "Si 3.613 2.169 41.117", "Ti 5.141 3.977 42.354", "Ti 1.297 1.763 42.362", "Ti 0.325 4.500 43.645", "Ti 3.242 6.192 43.642", "Ti 4.179 1.201 43.654", "Si -1.043 2.141 43.646", "Si -1.725 6.196 43.679", "Si 2.815 3.572 43.682", "Si 1.278 6.099 39.729", "Ti 3.425 6.341 38.553", "Ti 4.048 1.268 38.544", "Ti 1.293 1.748 44.930", "Ti 5.152 3.966 44.923", "Ti 6.123 1.208 46.183", "Ti -0.643 6.193 46.192", "Ti 2.271 4.511 46.185", "Si -0.207 3.588 46.186", "Si -3.386 6.192 46.185", "Si 3.645 2.132 46.187", "Ti 5.150 3.969 47.450", "Ti 1.301 1.746 49.962", "Ti 1.300 1.747 47.450", "Ti 5.148 3.968 49.965", "Ti 0.331 4.515 48.718", "Ti 3.240 6.194 48.719", "Ti 4.180 1.204 48.721", "Ti 6.120 1.204 51.234", "Ti -0.637 6.191 51.234", "Ti 2.268 4.513 51.234", "Si -1.043 2.136 48.707", "Si -1.713 6.192 48.710", "Si 2.807 3.585 48.707", "Si -0.207 3.579 51.260", "Si -3.384 6.192 51.260", "Si 3.643 2.134 51.262", "Ti 5.151 3.969 52.498", "Ti 1.302 1.746 52.498", "Ti 0.330 4.508 53.761", "Ti 3.246 6.192 53.761", "Ti 4.179 1.207 53.761", "Si -1.043 2.130 53.761", "Si -1.708 6.192 53.761", "Si 2.806 3.586 53.761"], "doped": ["Si -1.913 3.333 7.974", "Si 0.012 4.444 8.733", "Si 0.017 4.451 11.088", "Si 1.942 5.563 11.876", "Si 1.946 5.568 14.233", "Si -3.827 6.681 15.017", "Si -3.823 6.686 17.374", "Si -3.838 6.667 7.975", "Si 1.937 1.110 8.734", "Si 1.942 1.117 11.089", "Si 3.867 2.229 11.877", "Si 3.871 2.234 14.234", "Si -1.903 3.347 15.019", "Si -1.898 3.353 17.376", "Si 1.937 3.333 7.974", "Si 3.862 4.444 8.735", "Si 3.867 4.450 11.090", "Si -1.907 5.563 11.875", "Si -1.903 5.568 14.232", "Si 0.021 6.680 15.020", "Si 0.025 6.685 17.377", "Si 0.012 6.667 7.974", "Si 5.786 1.110 8.734", "Si 5.792 1.117 11.089", "Si 0.018 2.229 11.875", "Si 0.022 2.235 14.232", "Si 1.946 3.347 15.020", "Si 1.950 3.352 17.378", "H -1.914 3.333 6.479", "H -3.838 6.666 6.480", "H 1.938 3.333 6.479", "H 3.862 0.000 6.479", "Si 1.950 1.130 18.164", "Si 1.954 1.136 20.522", "Si 3.883 2.247 21.300", "Si 3.888 2.251 23.656", "Si -1.893 3.367 24.455", "Si -1.891 3.372 26.815", "Si 0.053 4.475 27.571", "Si 0.065 4.471 29.921", "Si 1.952 5.614 30.760", "Si 0.026 4.465 18.167", "Si 0.030 4.470 20.526", "Si 1.957 5.585 21.306", "Si 1.963 5.592 23.663", "Si -3.815 6.700 24.470", "Si -3.810 6.706 26.837", "Si 1.976 1.165 27.592", "Si 1.990 1.178 29.950", "Si 3.902 2.269 30.838", "Si 5.801 1.131 18.158", "Si 5.806 1.136 20.514", "Si 0.028 2.246 21.309", "Si 0.031 2.251 23.668", "Si 1.963 3.365 24.429", "Si 1.970 3.370 26.778", "Si 3.876 4.474 27.609", "Si 3.873 4.476 29.974", "Si -1.866 5.598 30.620", "Si 3.876 4.465 18.162", "Si 3.880 4.470 20.519", "Si -1.896 5.583 21.311", "Si -1.893 5.589 23.670", "Si 0.035 6.700 24.448", "Si 0.040 6.704 26.804", "Si 5.803 1.153 27.605", "Si 5.800 1.161 29.965", "Si 0.040 2.253 30.727", "Si 1.923 5.624 33.130", "Si 3.944 6.664 33.785", "Si 4.524 6.243 36.026", "Si 1.622 1.393 37.239", "Si 3.918 2.286 33.245", "Si -1.801 3.469 33.894", "Si -1.522 3.852 36.255", "Si -0.696 6.274 36.320", "Si -1.844 5.608 32.931", "Si 3.819 0.020 33.985", "Te 5.782 1.080 36.409", "Si 0.050 2.260 33.083", "Si 1.934 3.405 33.874", "Si 1.707 3.509 36.209", "Si 3.933 4.106 36.961", "Ti 1.286 1.783 39.724", "Ti 4.975 3.966 39.644", "Ti 0.145 4.511 38.177", "Ti 6.122 1.249 41.123", "Ti -0.682 6.197 41.219", "Ti 2.293 4.509 41.318", "Si -1.041 2.308 38.777", "Si -1.796 6.139 38.918", "Si 2.534 3.847 38.862", "Si -0.280 3.550 41.058", "Si -3.344 6.221 41.042", "Si 3.599 2.164 41.093", "Ti 5.111 3.978 42.348", "Ti 1.295 1.754 42.369", "Ti 0.309 4.492 43.654", "Ti 3.232 6.186 43.644", "Ti 4.171 1.188 43.645", "Si -1.058 2.134 43.623", "Si -1.734 6.188 43.671", "Si 2.804 3.561 43.698", "Si 1.305 6.100 39.707", "Ti 3.419 6.414 38.419", "Ti 4.002 1.185 38.464", "Ti 1.276 1.739 44.930", "Ti 5.149 3.957 44.922", "Ti 6.116 1.201 46.179", "Ti -0.649 6.185 46.187", "Ti 2.263 4.503 46.190", "Si -0.215 3.579 46.194", "Si -3.395 6.183 46.183", "Si 3.637 2.124 46.177", "Ti 5.142 3.963 47.449", "Ti 1.296 1.742 49.961", "Ti 1.295 1.740 47.450", "Ti 5.144 3.966 49.963", "Ti 0.326 4.508 48.718", "Ti 3.236 6.189 48.717", "Ti 4.176 1.197 48.715", "Ti 6.117 1.201 51.235", "Ti -0.639 6.189 51.233", "Ti 2.266 4.511 51.232", "Si -1.048 2.131 48.705", "Si -1.716 6.186 48.708", "Si 2.801 3.579 48.708", "Si -0.210 3.577 51.261", "Si -3.386 6.190 51.261", "Si 3.641 2.133 51.260", "Ti 5.151 3.969 52.498", "Ti 1.302 1.746 52.498", "Ti 0.330 4.508 53.761", "Ti 3.246 6.192 53.761", "Ti 4.179 1.207 53.761", "Si -1.043 2.130 53.761", "Si -1.708 6.192 53.761", "Si 2.806 3.586 53.761"]}, "notes_on_the_results": {"warnings": ["On some of the other sites r²SCAN's Fermi level reaches a band edge, which limits their shifts.", "At the interface, the lowest site is a distorted one only at the higher density, and the lower density's values take an undistorted one.", "On one or more of the main sites, an atom beside Te bonds to one beside its copy in the next cell. A lone dopant may not be able to take that form, so any values at the lower density are the better guide.", "A form of the main sites' sort that r²SCAN puts up to 0.1 eV lower was set aside, in which an atom beside Te bonds to one beside its copy in the next cell. Where such forms were tried in a wider cell of bulk-like Si, they didn't survive.", "In r²SCAN a site about halfway to the interior of Si differs from the like site there by −0.21 eV, so that reference depends on its depth or its neighbours.", "Inside Ti₅Si₃, r²SCAN puts Te 0.49 eV lower as an interstitial, so the main value from there isn't counted from its lowest site.", "In r²SCAN the segregation energy from Ti₅Si₃ changes by +0.21 eV at the lower density, so the main value isn't a lone dopant's."]}, "run_times": ["r²SCAN relaxation in our DFT code, 34 runs (138 to 139 atoms): 204 to 604 s each on 16 vCPUs (AMD EPYC).", "search of the dopant's sites with the learned potential PET-MAD (138 atoms): 353 s on 16 vCPUs (Intel Xeon).", "r²SCAN single point in our DFT code, 25 runs (2 to 139 atoms): 3 to 1,012 s each on 16 vCPUs (AMD EPYC).", "HSE06 single point in our DFT code, 10 runs (138 atoms): 241 to 478 s each on 32 vCPUs (AMD EPYC).", "r²SCAN relaxation in our DFT code, 5 runs (414 atoms): 566 to 1,050 s each on 32 vCPUs (AMD EPYC).", "r²SCAN single point in our DFT code, 5 runs (414 atoms): 227 to 626 s each on 32 vCPUs (AMD EPYC).", "r²SCAN band edges of a bulk crystal in our DFT code, 2 runs (2 atoms): 5 s each on 16 vCPUs (AMD EPYC).", "HSE06 band edges of a bulk crystal in our DFT code (2 atoms): 7 s on 16 vCPUs (AMD EPYC)."]}